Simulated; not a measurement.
{"property": "adsorption energy beyond DFT", "adsorbate": "NH2", "adsorbate_name": "amino radical", "adsorbate_formula": "H2N", "surface": "bare Pd(111)", "series": ["Adsorption of the radicals CH3, NH2, OH and F on bare Pd(111), changing the element", "Adsorption of NH2 on the close-packed faces of bare metals, changing the metal"], "definition": "The energy of the slab with one adsorbate, less those of the relaxed clean slab and the free adsorbate, so that a negative one means binding. It has no zero-point, thermal or spin–orbit term.", "slab": "The slab was cut from the bulk crystal, with 4 atomic layers. The lowest 2 are held at the bulk's places. Its cell has 64 Pd, and one adsorbate on one side, which is 0.95 per nm².", "structures": "A value beyond DFT is from single points on r²SCAN+rVV10's lattice and structures, and not at its own minimum. The structure with the adsorbate is the lowest found in which it stays whole, from poses that learned potentials proposed. Its N is bonded to 2 Pd of the surface.", "methods": {"RPA": "Exact exchange and the RPA's correlation on PBEsol's orbitals, with PAW, cutoffs of 570 eV for the orbitals and 200 eV for the response, and the DFT code's own corrections for that cutoff and for the mesh. It takes the whole slab, without spin, in a cell 22 Å high, with a shifted 2×2 mesh, and the free adsorbate in a box, spin-polarised, with 1 unpaired electron. The slab has Fermi–Dirac smearing of 0.1 eV.", "the functionals": "Plane-wave PAW DFT, with a dipole correction and Gaussian smearing of 0.2 eV, extrapolated to none. r²SCAN+rVV10 relaxed the slabs at a cutoff of 570 eV with a shifted 2×2 mesh, and their energies are single points with a shifted 3×3 mesh. rev-vdW-DF2, vdW-DF2 and RPBE each relaxed the lowest structure and its references again, with no search of its own (so a looser form may be lower in it) and with the slab scaled to its own lattice, at 510 eV (570 for vdW-DF2). The free adsorbate is in a box, at Γ with 0.01 eV of smearing. The DFT code's cutoffs are the middle of a smooth edge, and its single points have its search for lower electronic states. The slab's runs have no spin, though r²SCAN+rVV10 would lower the clean one's free energy at this smearing by 0.43 eV by making it magnetic, which is probably an artefact."}, "known_errors": {"beyond DFT": "Against 14 measured energies of H, O, I, CH₃, CO and NO on late transition metals, RPA erred by 0.12 eV (6%) on average, which met our marks; r²SCAN+rVV10 erred by 0.54 eV (27%) in the same cases. In tests of convergence alone, a finer mesh or a higher response cutoff moved the RPA by 0.01 eV (1%) on average.", "the functionals": "Against 21 measured energies of atoms, CH₃, CO and NO on late transition metals, most at a higher coverage than ours, r²SCAN+rVV10 failed our check. It missed them by 0.55 eV on average (23% of their mean), always binding too strongly, and changes between like cases by 0.14 eV (38%). The other methods' errors in the energies were 20% in rev-vdW-DF2, 8% in vdW-DF2 and 8% in RPBE. For CO and NO alone r²SCAN+rVV10's error was 51%, and it put CO on another site on 4 of 5 metals where it is measured on top. Against the RPA on its own structures, on Cu, Ru, Mo and TiN, r²SCAN+rVV10 bound molecules more strongly by 0.42 eV on average (44%, in 38 cases), and atoms and radicals by 0.45 eV (12%, in 17). rev-vdW-DF2 did so by 21% and 13%. In 70 random cases, two searches that were at least as thorough as this one differed by over 0.05 eV in five (by up to 1.2 eV, or about 50%), and in a sixth only one of them found a minimum with the molecule whole. So a lower structure is missed in a few per cent or more. In 25 cases, 1.3 to 2 times the area moved the energy by 0.02 eV on average (1%), and 0.19 at most. On ten metallic faces two more held layers moved CO's and O's energies by 0.06 eV on average (2%), and by 0.13 at most."}, "adsorption_energy_eV": {"RPA": -2.32, "r²SCAN+rVV10": -2.63, "rev-vdW-DF2": -2.66, "vdW-DF2": -2.13, "RPBE": -2.01}, "agreement": "All the methods agree on the sign.", "structure": {"about": "In Å, from the slab's nearest atom, with z along the outward normal.", "cell_ang": [[11.004, 0.0, 0.0], [-5.502, 9.529, 0.0], [0.0, 0.0, 24.0]], "adsorbate": ["N -0.81 -1.15 1.48", "H -1.54 -0.73 2.05", "H -0.11 -1.55 2.10"], "nearest_atoms_of_the_slab": ["Pd 0.00 0.00 0.00", "Pd -1.40 -2.42 0.00", "Pd -2.85 0.03 -0.13", "Pd 1.39 -2.42 -0.12", "Pd -4.18 -2.39 -0.08", "Pd -1.42 2.39 -0.08", "Pd -0.02 -4.80 -0.07", "Pd 2.75 0.00 -0.07", "Pd -0.06 -1.58 -2.33", "Pd -1.43 0.80 -2.33"]}, "run_times": ["the RPA on PBEsol's orbitals, in the DFT code, 2 runs (64 to 67 atoms): 183 to 196 s each on one H100.", "the RPA on PBEsol's orbitals, for the free adsorbate, in the DFT code (3 atoms): 16 s on one H100."]}